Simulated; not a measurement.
{"step": "SiCl2F* → SiCl2* + F*", "face": "δ-Ni₂Si(100)", "about": "Part of a network of reactions for the thermal atomic layer deposition of Ni2Si on itself. The slab was cut from the crystal at rev-vdW-DF2's lattice (a = 5.016, b = 3.715, c = 7.040 Å), and is 6.9 Å thick, with its lowest 44% of atoms held and Ni outermost. In rev-vdW-DF2 it had the lowest surface energy, by only 1 to 3%, of 57 endings of 9 low-index faces that aren't polar, each in its smallest cell, at chemical potentials midway between those of the film's equilibria with its two neighbouring solids. In rev-vdW-DF2's tests of this slab with Cl, CO and an adatom, a finer k-mesh than the energies' moved an energy of adsorption by up to 0.007 eV (0.5%), a wider cell (where the site was the same) by 0.009 eV (0.7%), and more held layers by 0.07 eV (5.0%), where the percentages are of those energies' mean size. The film is taken to be this form of the crystal, though it may grow in another, or be amorphous.", "method": "Plane-wave PAW DFT in our DFT code. rev-vdW-DF2 made the structures and vibrations, from starts that learned potentials proposed, and r²SCAN+rVV10, optB88-vdW and RPBE are single points on those structures. optB88-vdW is close kin to rev-vdW-DF2, so their agreement shows little, and RPBE has no dispersion, so it binds large fragments too weakly. A star marks what is adsorbed. Each fragment is alone in its cell on a clean face, where a film that grows is crowded and rough. Energies are electronic, with no zero-point energy unless they say so. The slab is Ni48Si24, with its lowest 32 atoms held, in a cell of 1.05 nm² by 22.5 Å, with a dipole correction. Its k-mesh is 2×2 shifted for structures and 3×3 for energies, which are extrapolated from a Gaussian smearing of 0.2 eV. Each energy had a search for lower electronic states. rev-vdW-DF2's also tested for a magnet, and the other methods have spin only where it found one. Wavenumbers are with the slab held still, so by the reduced mass the stretch of a bond to one of its atoms is too low, by up to about half where that atom is much the lighter. Reactants and products are each at their lowest found, and apart, from runs that aren't among those timed here. Atoms count as bonded within 1.22 times the sum of their covalent radii plus 0.1 Å, and hollows of different stacking aren't told apart.", "search": "The learned potential PET-MAD began 18 scans and 40 guesses with the bonds half made, and refined the lowest, which it also tried at 24 other places. Another learned potential climbed from 32 copies of the lowest tops. DFT tried 2 of the lowest paths, and a lower one may exist. Moves between sites and conformers are taken to be faster than the step. One calculator jumped between all these structures, which is the likely cause of any warning on its trajectory's energy.", "known_errors": ["Against 15 barriers of small molecules on Ru, Rh, Ir and NiAl, derived from measurements (three are those of functionals that match molecular beams, one of them RPBE), the mean absolute error was 0.41 eV (46% of the mean size) in rev-vdW-DF2, 0.50 (55%) in r²SCAN+rVV10, 0.35 (39%) in optB88-vdW and 0.16 (18%) in RPBE. On average rev-vdW-DF2 put the 7 from the gas 0.56 eV (77%) too low, the 5 splittings on the surface 0.29 eV (31%) too low and the 3 recombinations 0.28 eV (22%) too high. In rev-vdW-DF2, 29 differences between them of over 0.2 eV (0.87 on average) were 58% off, and 86% had the right sign. So rev-vdW-DF2 missed our pass mark (0.2 eV and 25%, with differences under 50% off and 85% right in sign). RPBE met it. Trends between faces are barely tested. No measured case had a halogen, a precursor or a large ligand, or was on Mo or a silicide.", "A random 162 steps were searched again on PET-MAD alone, about three times as hard and from another seed. In rev-vdW-DF2 its top was over 0.1 eV lower (about 14% of a typical barrier) in 24, and that much higher in 11. Only 10 of the lower ones were converged saddles that lead to the products, and those were at most 0.5 eV lower.", "As a test of the program alone, VASP made r²SCAN+rVV10 single points on the same structures for 1099 steps of smaller fragments without spin. Its barriers differed from our DFT code's by a mean 0.004 eV (0.6% of their mean size), and by at most 0.03."], "outcome": "The top is a saddle that was converged on DFT's forces, with a negative curvature along its mode. DFT relaxations from its two sides gave the structures before and after it. Those could stop at 0.05 eV/Å, so either may be a shelf and no true minimum.", "top_above_the_reactants_eV": {"rev-vdW-DF2": 1.1, "r²SCAN+rVV10": 1.12, "optB88-vdW": 1.16, "RPBE": 1.2, "range": "0.10 eV, 9% of their mean size (0.06 eV without RPBE)"}, "reaction_energy_eV": {"rev-vdW-DF2": 0.59, "r²SCAN+rVV10": 0.51, "optB88-vdW": 0.69, "RPBE": 0.65, "range": "0.18 eV, 30% of their mean size (0.18 eV without RPBE)", "signs": "agree"}, "rates": {"about": "By transition-state theory, at kT/h over the highest in free energy of the top and the two sides, with no tunnelling, diffusion or count of equivalent paths. Where two fragments meet, a constant is per site, and is to be multiplied by both coverages. The adsorbate's atoms vibrate harmonically on a rigid slab, with imaginary modes and those under 50 cm⁻¹ raised to that, which understates the entropy of what is loosely bound.", "°C": [200, 300, 400], "forward": {"rev-vdW-DF2_zero_point_change_to_the_top_eV": -0.03, "rev-vdW-DF2_prefactor_over_the_top_at_300_°C_per_s": "6.2e+12", "log10_rate_constant_per_s": {"rev-vdW-DF2": [1.4, 3.4, 4.8], "r²SCAN+rVV10": [1.2, 3.2, 4.7], "optB88-vdW": [0.8, 2.9, 4.4], "RPBE": [0.4, 2.6, 4.1], "range": [1.0, 0.8, 0.7], "range_without_RPBE": [0.6, 0.5, 0.4]}}, "backward": {"rev-vdW-DF2_zero_point_change_to_the_top_eV": -0.01, "rev-vdW-DF2_prefactor_over_the_top_at_300_°C_per_s": "3.1e+12", "log10_rate_constant_per_s": {"rev-vdW-DF2": [7.2, 8.1, 8.8], "r²SCAN+rVV10": [6.1, 7.2, 8.0], "optB88-vdW": [7.6, 8.5, 9.1], "RPBE": [6.7, 7.7, 8.5], "range": [1.5, 1.3, 1.1], "range_without_RPBE": [1.5, 1.3, 1.1]}}}, "in_rev-vdW-DF2": {"apart": {"SiCl2F*": "Si to 1 Ni; Cl to 1 Ni (×2)", "SiCl2*": "Si to 3 Ni; Cl to 1 Ni", "F*": "F to 1 Si"}, "along_the_path": {"before": {"eV_against_the_top_on_the_structures_mesh": -1.11, "parting_F1–Si2_Å": 1.61, "bonded": "Si to 1 Ni; Cl to 1 Ni"}, "top": {"eV_against_the_top_on_the_structures_mesh": 0.0, "parting_F1–Si2_Å": 2.26, "bonded": "F to 1 Si; Si to 2 Ni; Cl to 1 Ni"}, "after": {"eV_against_the_top_on_the_structures_mesh": -0.4, "parting_F1–Si2_Å": 3.25, "bonded": "F to 1 Si; Si to 3 Ni and 1 Si; Cl to 1 Ni"}}, "at_the_top": {"bonds_to_the_slab_Å": {"F1–Si(s)": [1.76], "Si2–Ni(s)": [2.18, 2.71], "Cl3–Ni(s)": [2.33]}, "own_bonds_Å": {"F1–Si2": 2.26, "Si2–Cl3": 2.16, "Si2–Cl4": 2.07}, "bader_charge_e": -0.6, "bader_charges_e": {"F1": -0.87, "Si2": 1.63, "Cl3": -0.66, "Cl4": -0.7}, "work_function_eV": {"clean": 4.95, "with_it": 5.14}, "d_band_centre_of_the_bonded_atoms_when_clean_eV": -1.33, "largest_move_of_a_slab_atom_Å": 0.3, "wavenumbers_cm-1": "172i 48 62 84 93 155 175 193 230 413 435 517", "structure_Å": "F1 0.00 0.00 1.13; Si2 0.01 2.22 1.54; Cl3 1.99 1.89 2.31; Cl4 -1.19 1.75 3.16; Si(s) 0.47 -0.29 -0.54; Ni(s) -0.53 3.70 0.04; Ni(s) 2.13 1.46 0.03"}}, "run_times": ["a search for a fragment's poses with the learned potential PET-MAD (76 atoms): 415 s on 16 vCPUs (AMD EPYC).", "a search for a step's saddles with the learned potential PET-MAD (76 atoms): 401 s on 16 vCPUs (AMD EPYC).", "rev-vdW-DF2 search for a saddle and its ends in our DFT code, with the learned potential PET-MAD choosing the steps, 2 runs (76 atoms): 465 to 1,501 s each on 16 vCPUs (AMD EPYC, Intel Xeon).", "rev-vdW-DF2 relaxation of a slab in our DFT code (72 atoms): 23 s on 16 vCPUs (AMD EPYC).", "rev-vdW-DF2 single point on a slab in our DFT code, with a search for lower electronic states, 3 runs (72 to 76 atoms): 21 to 713 s each on 16 vCPUs (AMD EPYC, Intel Xeon).", "r²SCAN+rVV10 single point on a slab in our DFT code, with a search for lower electronic states, 2 runs (72 to 76 atoms): 89 to 222 s each on 16 vCPUs (AMD EPYC, Intel Xeon).", "optB88-vdW single point on a slab in our DFT code, with a search for lower electronic states, 2 runs (72 to 76 atoms): 32 to 41 s each on 16 vCPUs (AMD EPYC).", "RPBE single point on a slab in our DFT code, with a search for lower electronic states, 2 runs (72 to 76 atoms): 26 to 65 s each on 16 vCPUs (AMD EPYC, Intel Xeon).", "searches for saddles and their ends with a learned potential, and not DFT (76 atoms): 26 s on one shared H100.", "rev-vdW-DF2 force constants of an adsorbate by finite differences in our DFT code (76 atoms): 1,446 s on 16 vCPUs (Intel Xeon)."]}